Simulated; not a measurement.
{"formula": "BaCaHgP2", "space_group": "Cmc2_1", "property": "orbital make-up of the electronic states", "method": {"name": "r²SCAN+rVV10, with Löwdin's projections of the states", "program": "our DFT code", "known_error": "In our tests on 61 crystals, our DFT code and VASP agreed within 0.05 eV on a centre and 1 point on a share nine times in ten, but another choice of orbitals often changes a share by 10 to 60% of itself, and typically moves a centre by 0.1 eV, or by 0.3 for an early metal's d and 0.7 for a metal's p."}, "notes": ["Our DFT code projects the states on free atoms' orbitals, made orthogonal by Löwdin's method, and our own script averages over energy, so counts and shares are approximate.", "A shell's centre is the mean energy of the middle 80% of its filled states, over all its element's atoms, and its marks are the means around their 10% and 90% points. Its count includes its share of the bonds, so a formally empty shell has one too.", "Energies are from the valence-band top, and states are counted down to −17 eV. A shell may have gaps between its marks, so its centre is a mean and needn't be a level. Weight in a distant band can pull a mark far out, and the centre too.", "The shares of the highest filled and the lowest empty state are means over any states that are degenerate with them. Those within 0.3 eV can differ, since a flatter band nearby can outweigh that state.", "The rest of the states lies in shells that aren't named, such as most elements' outer s, or in no orbital, as between the atoms. At the lowest empty state it is so large that the named shells are a poor description. Most metals' empty p shells aren't projected on, so their neighbours' counts and shares take in part of that weight.", "The empty d shells of Ba and Ca are projected on for the shares, and not for the counts.", "The d shells of Ba and Ca are wide enough to take in part of the neighbours' states, so their weight in the filled states can be too high.", "These states are calculated without spin–orbit coupling, which would split Ba 5p and Hg 5d.", "The remaining notes are on the crystal's structure and ground state.", "Without spin–orbit coupling, a narrow gap in r²SCAN+rVV10 of a compound of Sb, Te, Hg or Tl can be too wide as well as too narrow."], "structure": {"cell": {"a": 4.313, "b": 17.364, "c": 6.956}, "sites": [["Ba", "4a", 0, 0.1981, 0], ["Ca", "4a", 0, 0.0262, 0.3139], ["Hg", "4a", 0, 0.4031, 0.1472], ["P", "4a", 0, 0.1668, 0.5315], ["P", "4a", 0, 0.4446, 0.5251]], "relaxed_in": "r²SCAN+rVV10", "starting_structure": "a calculated one from the Open Quantum Materials Database"}, "values": {"filled_shells": {"Ba 5p": {"electrons_per_atom": 6.0, "centre_eV": -13.42, "lower_mark_eV": -13.7, "upper_mark_eV": -12.7}, "Hg 5d": {"electrons_per_atom": 9.9, "centre_eV": -7.4, "lower_mark_eV": -8.2, "upper_mark_eV": -6.7}, "P 3p": {"electrons_per_atom": 4.7, "centre_eV": -1.94, "lower_mark_eV": -4.9, "upper_mark_eV": -0.9}}, "shares_within_0.3_eV_of_the_valence_band_top_percent": {"P 3p": 82, "Hg 5d": 5, "Ba 5d": 5, "Ca 3d": 4, "the rest": 4}, "shares_within_0.3_eV_of_the_conduction_band_bottom_percent": {"Ba 5d": 25, "P 3p": 20, "Ca 3d": 20, "Hg 5d": 2, "the rest": 33}, "shares_of_the_highest_filled_state_percent": {"P 3p": 88, "Hg 5d": 6, "Ca 3d": 2, "Ba 5d": 1, "the rest": 3}, "shares_of_the_lowest_empty_state_percent": {"P 3p": 18, "Ba 5d": 15, "Ca 3d": 13, "Hg 5d": 1, "the rest": 53}}, "ground_state": {"method": "r²SCAN+rVV10", "program": "our DFT code", "energy_above_hull_meV_per_atom": 0, "magnetic_order": "none"}, "notes_on_the_results": {"notes": ["The highest energy at which Ba 5p holds most of the states is −13.12 eV, and the next band begins 2.15 eV above that."]}, "run_times": {"this_property": ["Our DFT code, r²SCAN+rVV10 single point with density of states, 2 runs (10 atoms, 245 k-points, 1,352-point k-mesh for the density of states): 34 to 78 s each on 16 vCPUs.", "Of these, the runs added for the analysis of the shells (methods run: r²SCAN+rVV10) used 9.1 vCPU-minutes.", "Of these, the runs added for the analysis of the band edges (methods run: r²SCAN+rVV10) used 21 vCPU-minutes.", "A calculation may also rest on runs that weren't added for it."]}}